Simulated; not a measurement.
{"capacitor": "A film of tetragonal (P4mm) BaTiO₃ (001), 17 cation planes thick, ending in BaO, at the polar bulk's lattice, between Rh(001) electrodes", "model": "It's a periodic stack at 0 K, which starts as one domain with abrupt, coherent interfaces, though the search may move their outermost anions. One slab of the electrode joins the film's top to the next image's bottom, which shorts the capacitor. The cell's area is 15.7 Å², each plane has 1 of the film's cations, and the electrodes are strained onto it. All but three planes at each face of the film move sideways as one, so in its middle the octahedra can't tilt, nor the film polarise in its plane. Each electrode is centred on the fourfold axis of a simple perovskite's cell, and the stack is held to whatever symmetry it has.", "method": "Plane-wave PAW DFT in VASP 6.6.1 at 520 eV, with 6 irreducible k-points, Gaussian smearing of 0.15 eV and no spin. For each face the learned potential PET-MAD proposed structures, from the registries that keep a simple perovskite's fourfold axis, at one orientation of the electrode. Where it found several low ones, they were ranked by three DFT steps each, in a film of 9 cation planes whose middle was held as in the bulk. The whole stack's atoms and its third cell vector were then relaxed in r²SCAN+rVV10, with PET-MAD proposing the steps. Every other method is a single point on that structure. A barrier is the distance from the Fermi level to the film's band edge, extrapolated to its outermost cations along the straight line of the electrostatic potential at its middle's atoms, whose slope is the field. In a polar (001) fluorite that line is fitted with a tail from each face, which falls to 31% a plane, so its field is the one that the middle would have without the faces' distortions. r²SCAN+rVV10's edges are those of a crystal that repeats the film's middle, on a Γ-centred mesh and without spin–orbit coupling. Each other method's edges are those, moved by its difference from r²SCAN+rVV10 in the bulk. r²SCAN+rVV10, PBEsol, LDA and RPBE, whose gaps are too small, are each self-consistent in the whole stack, as is TASK, whose gap is wider. The values with HSE06's edges keep r²SCAN+rVV10's potential and Fermi level in the stack. The polarisation is the Berry phase of the crystal that repeats the middle, and the displacement field adds the electrons' response to the film's field, by PBEsol's optical permittivity. A layer's offset is null where it lacks a fifth or more of the bulk's anions. A contact is a pair within 1.2 times the sum of its covalent radii, and isn't a bond where anions lie between two metals.", "known_errors": "These ideal interfaces miss our marks against measured ones, which are rough, oxidised and full of defects. Our 52 barriers with HSE06's edges are a mean of 0.6 eV (28%) off, counting three that we couldn't calculate as wholly wrong, and their changes between electrodes 0.47 eV (94%), with 71% of signs right. In GaN the Fermi level always came out too near the valence band, by up to 1.2 eV. In our own tests, HSE06 in the whole stack differed from its edges alone by a mean of 0.15 eV, and by up to 0.7 (25%). An electrode twice as thick moved two stacks' barriers by up to 0.07 eV (3%), and Quantum ESPRESSO matched VASP's PBEsol barriers to a mean of 0.01 eV (under 1%). The barriers' changes on switching also miss our mark. Eight are a mean of 0.7 eV (130%) from measured ones, which is worse than guessing no change. SrRuO₃'s screening length on BaTiO₃ is 2.1 and 3.4 times two measured ones. An electrode twice as thick moved two stacks' changes by 0.05 eV (14 and 10%). Faces of nearly the same energy can have very different barriers, and the search can miss a lower one. Between HfO₂, Hf₀.₅Zr₀.₅O₂ and ZrO₂ on one electrode, beyond the usual shift between those films, 30% of the barriers differed by over 0.25 eV (14% of their mean), and the worst by 2.5 eV, which can reverse the change on switching. So such a difference may come from the face that was found, and not from the film or electrode.", "numerical_checks": "The relaxation took 6 DFT points, and left a largest force of 0.014 eV/Å. A single point with spin ended with no moment over 0.05 µB. A finer k-mesh moves PBEsol's barriers by up to 0.019 eV (1.0% of its gap), and the voltage across the film from 0.352 to 0.323 V (by 8%).", "doubts": ["Some of these results are doubtful; see the notes after them."], "the_film's_bulk": {"lattice": "stress-free", "atoms_in_its_cell": 5, "that_cell's_r²SCAN+rVV10_edges_A": [3.965, 3.965, 4.061], "angles_deg": [90.0, 90.0, 90.0], "gaps_eV": {"r²SCAN+rVV10": 2.23, "PBEsol": 1.83, "LDA": 1.78, "RPBE": 1.91, "TASK": 2.62, "HSE06": 3.33}, "the_polar_phase's_r²SCAN+rVV10_polarisation_across_the_film_uC_per_cm2": 34.4, "its_PBEsol_optical_permittivity": 5.65}, "the_electrodes": {"crystal": "fcc Rh", "face": "Rh(001)", "r²SCAN+rVV10_bulk_a_b_c_A": [3.795, 3.795, 3.795], "principal_strains_to_fit_the_film_percent": [4.5, 4.5], "atomic_planes": 5, "atoms_in_its_first_plane": {"Rh": 2}}, "on_switching": {"about": "The downward state is the upward one inverted. Each electrode keeps one registry in both polarities, but its bonding can change. The effective screening length is ε₀ times the barrier's change over the displacement field's, and is negative where that bonding outweighs the imperfect screening.", "either_electrode": {"electron_barrier_with_the_polarisation_pointing_away_less_towards_it_eV": {"r²SCAN+rVV10": -0.38, "PBEsol": -0.35, "LDA": -0.31, "RPBE": -0.34, "TASK": -0.36, "the_methods_agree_in_sign": "yes", "PBEsol_on_a_finer_k-mesh": -0.32}, "r²SCAN+rVV10_effective_screening_length_A": -0.044}}, "polarised_upwards": {"outcome": "It stays polar, with 109% of the bulk's polarisation across its middle.", "between_the_outermost_cation_planes_A": 32.51, "barriers_at_the_bottom_and_top_eV": {"HSE06's edges on r²SCAN+rVV10's line-up": {"for_electrons": [0.75, 1.13], "for_holes": [2.59, 2.21]}, "r²SCAN+rVV10": {"for_electrons": [0.36, 0.73], "for_holes": [1.87, 1.5]}, "PBEsol": {"for_electrons": [0.23, 0.59], "for_holes": [1.6, 1.25]}, "LDA": {"for_electrons": [0.19, 0.5], "for_holes": [1.6, 1.28]}, "RPBE": {"for_electrons": [0.28, 0.62], "for_holes": [1.64, 1.3]}, "TASK": {"for_electrons": [0.48, 0.84], "for_holes": [2.15, 1.79]}, "PBEsol_on_a_finer_k-mesh": {"for_electrons": [0.24, 0.57], "for_holes": [1.59, 1.26]}}, "upward_field_in_the_film_MV_per_cm": {"r²SCAN+rVV10": 1.2, "PBEsol": 1.1, "LDA": 1.0, "RPBE": 1.0, "TASK": 1.1}, "r²SCAN+rVV10_in_the_middle": {"upward_polarisation_of_its_structure_at_no_field_uC_per_cm2": 37.4, "upward_displacement_field_uC_per_cm2": 38.0, "strain_across_the_film_percent": 0.4}, "r²SCAN+rVV10_cation_planes_from_the_bottom": {"height_A": [0.0, 1.99, 3.98, 6.07, 8.04, 10.15, 12.12, 14.22, 16.19, 18.3, 20.27, 22.38, 24.35, 26.45, 28.43, 30.55, 32.51], "cations'_offset_above_their_layer's_anions_A": [0.38, 0.13, 0.16, 0.15, 0.15, 0.15, 0.15, 0.15, 0.15, 0.15, 0.15, 0.15, 0.15, 0.15, 0.15, 0.15, 0.16], "that_offset_in_the_bulk_A": [0.13, 0.14, 0.13, 0.14, 0.13, 0.14, 0.13, 0.14, 0.13, 0.14, 0.13, 0.14, 0.13, 0.14, 0.13, 0.14, 0.13], "states_at_the_Fermi_level_per_eV_and_cation": [0.036, 0.024, 0.00042, 0.0013, 1.4e-05, 8.3e-05, 8e-07, 6.1e-06, 5.8e-08, 3.6e-06, 6.7e-08, 4.2e-05, 2.4e-06, 0.0006, 0.00014, 0.011, 0.016], "cations'_mean_Bader_charge_e": [1.47, 2.26, 1.56, 2.28, 1.56, 2.28, 1.56, 2.28, 1.56, 2.28, 1.56, 2.28, 1.56, 2.28, 1.57, 2.27, 1.52]}, "r²SCAN+rVV10_interfaces": {"bottom": {"outermost_cations_to_the_electrode's_first_plane_A": 2.62, "that_plane's_buckling_A": 0.32, "outermost_non-metals'_heights_beyond_those_cations_A": {"O": [0.38]}, "contacts_from_the_film_to_the_electrode": [{"pair": "O–Rh", "per_nm2": 6.4, "shortest_and_mean_A": [2.08, 2.08]}, {"pair": "Ba–Rh", "per_nm2": 31.8, "shortest_and_mean_A": [2.78, 3.54]}], "Bader_charge_of_the_electrode's_nearer_half_e_per_nm2": 0.37, "outermost_non-metals'_mean_Bader_charges_e": {"O": -1.21}, "search": "PET-MAD relaxed 4 structures, and DFT tried 2. In J/m² over the chosen one, as the mean of both polarities, they had 0.00, 0.44 in r²SCAN+rVV10, roughly, and 0.00, 0.20 on PET-MAD."}, "top": {"outermost_cations_to_the_electrode's_first_plane_A": 3.11, "that_plane's_buckling_A": 0.07, "outermost_non-metals'_heights_beyond_those_cations_A": {"O": [-0.16]}, "contacts_from_the_film_to_the_electrode": [{"pair": "Ba–Rh", "per_nm2": 31.8, "shortest_and_mean_A": [3.15, 3.96]}], "Bader_charge_of_the_electrode's_nearer_half_e_per_nm2": -1.49, "outermost_non-metals'_mean_Bader_charges_e": {"O": -1.23}, "search": "PET-MAD relaxed 4 structures, and DFT tried 2. In J/m² over the chosen one, as the mean of both polarities, they had 0.00, 0.44 in r²SCAN+rVV10, roughly, and 0.00, 0.20 on PET-MAD."}}, "r²SCAN+rVV10_structure": {"formula": "Ba9O25Ti8Rh10", "cell_A": [[3.965, 0.0, 0.0], [0.0, 3.965, 0.0], [0.0, 0.0, 45.397]], "atoms_x_y_z_A": "Rh 1.98 0.00 -4.39; Rh 0.00 1.98 -4.39; Rh 0.00 0.00 -2.78; Rh 1.98 1.98 -2.46; O 1.98 1.98 -0.38; Ba 0.00 0.00 0.00; O 1.98 0.00 1.86; O 0.00 1.98 1.86; Ti 1.98 1.98 1.99; O 1.98 1.98 3.82; Ba 0.00 0.00 3.98; O 1.98 0.00 5.92; O 0.00 1.98 5.92; Ti 1.98 1.98 6.07; O 1.98 1.98 7.90; Ba 0.00 0.00 8.04; O 1.98 0.00 9.99; O 0.00 1.98 9.99; Ti 1.98 1.98 10.15; O 1.98 1.98 11.97; Ba 0.00 0.00 12.12; O 1.98 0.00 14.07; O 0.00 1.98 14.07; Ti 1.98 1.98 14.22; O 1.98 1.98 16.05; Ba 0.00 0.00 16.19; O 1.98 0.00 18.14; O 0.00 1.98 18.14; Ti 1.98 1.98 18.30; O 1.98 1.98 20.12; Ba 0.00 0.00 20.27; O 1.98 0.00 22.22; O 0.00 1.98 22.22; Ti 1.98 1.98 22.38; O 1.98 1.98 24.20; Ba 0.00 0.00 24.35; O 1.98 0.00 26.30; O 0.00 1.98 26.30; Ti 1.98 1.98 26.45; O 1.98 1.98 28.27; Ba 3.97 0.00 28.43; O 1.98 0.00 30.40; O 3.97 1.98 30.40; Ti 1.98 1.98 30.55; O 1.98 1.98 32.34; Ba 0.00 3.97 32.51; Rh 1.98 1.98 35.58; Rh 0.00 0.00 35.66; Rh 1.98 3.97 37.33; Rh 0.00 1.98 37.33; Rh 3.97 3.97 39.16; Rh 1.98 1.98 39.19"}}, "notes_on_the_results": {"doubts": ["In this stack, in PBEsol, LDA and RPBE a band edge at a face is within 0.3 eV of the Fermi level or past it, which may pin those methods there."]}, "run_times": ["r²SCAN+rVV10 relaxation of the film's bulk crystal in VASP (5 atoms): 494 s on 32 vCPUs (AMD EPYC).", "r²SCAN+rVV10, PBEsol, LDA, RPBE, TASK band edges of the film's bulk crystal in VASP (5 atoms): 51 s on 32 vCPUs (AMD EPYC).", "HSE06 band edges of the film's bulk crystal in VASP (5 atoms): 881 s on 32 vCPUs (AMD EPYC).", "r²SCAN+rVV10 Berry phases and PBEsol optical permittivity of the film's bulk crystal in VASP (5 atoms): 1,003 s on 32 vCPUs (AMD EPYC).", "r²SCAN+rVV10 relaxation of an electrode's bulk crystal in VASP (4 atoms): 387 s on 16 vCPUs (AMD EPYC).", "search for an interface's structure with the learned potential PET-MAD, 2 runs (27 atoms): 28 s each on 8 vCPUs (AMD EPYC).", "first relaxation of a capacitor with the learned potential PET-MAD, 3 runs (32 to 52 atoms): 10 to 13 s each on 8 vCPUs (AMD EPYC).", "r²SCAN+rVV10 relaxation of a capacitor in VASP, with steps from PET-MAD, 3 runs (32 to 52 atoms): 554 to 1,298 s each on 32 vCPUs (AMD EPYC, Intel Xeon).", "r²SCAN+rVV10 single point of a capacitor in VASP, with Bader charges by critic2 (52 atoms): 436 s on 32 vCPUs (Intel Xeon).", "PBEsol, LDA, RPBE single points of a capacitor in VASP (52 atoms): 337 s on 32 vCPUs (Intel Xeon).", "PBEsol single point of a capacitor in VASP (52 atoms): 177 s on 32 vCPUs (Intel Xeon).", "r²SCAN+rVV10 single point of a capacitor with spin in VASP (52 atoms): 886 s on 32 vCPUs (AMD EPYC).", "TASK single point of a capacitor in VASP (52 atoms): 270 s on 32 vCPUs (AMD EPYC).", "r²SCAN+rVV10 band edges and Berry phase of a crystal that repeats the film's middle in VASP (5 atoms): 80 s on 32 vCPUs (Intel Xeon)."]}